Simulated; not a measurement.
{"formula": "Ca4(CN2)N2", "space_group": "Pnma", "property": "Bader charges", "method": {"name": "r²SCAN, with Bader's analysis of the density", "program": "our DFT code", "known_error": "In our tests on over 100 crystals, our DFT code's and VASP's mean charges of an element differed by 0.01 e in the median, and by about 0.3 e at most, in perchlorates, where our DFT code's match a calculation with all the electrons."}, "notes": ["Sites are numbered by element in the order of the structure's list, and are given only where an element's atoms differ by 0.05 e or more.", "A Bader charge is not an oxidation state: in a salt it's usually smaller, and in an alloy it also counts how the atoms share the space.", "Our own script averages the atoms' charges, and gives any maximum of the density on a bond between two like atoms of a non-metal or metalloid to those atoms.", "The remaining notes are on the crystal's structure and ground state.", "The gap in r²SCAN is typically 20 to 30% too narrow, by our tests."], "structure": {"cell": {"a": 11.414, "b": 3.555, "c": 13.841}, "sites": [["Ca", "4c", 0.1133, 0.25, 0.1718], ["Ca", "4c", 0.1403, 0.25, 0.7605], ["Ca", "4c", 0.3764, 0.25, 0.8845], ["Ca", "4c", 0.3797, 0.25, 0.46], ["C", "4c", 0.3603, 0.25, 0.0873], ["N", "4c", 0.2332, 0.25, 0.3154], ["N", "4c", 0.2672, 0.25, 0.0423], ["N", "4c", 0.4543, 0.25, 0.1318], ["N", "4c", 0.5003, 0.25, 0.6167]], "relaxed_in": "r²SCAN", "starting_structure": "a calculated one from the Materials Project"}, "values": {"mean_charges_e": {"Ca": 1.44, "C": 1.6, "N": -1.83}, "charges_of_unlike_sites_e": {"Ca1": 1.4, "Ca2": 1.41, "Ca3": 1.47, "Ca4": 1.46, "N1": -2.02, "N2": -1.65, "N3": -1.65, "N4": -2.02}, "mean_basin_volumes_Å3": {"Ca": 13.4, "C": 7.3, "N": 19.9}}, "ground_state": {"method": "r²SCAN", "program": "our DFT code", "energy_above_hull_meV_per_atom": 0, "magnetic_order": "none"}, "run_times": {"this_property": ["Our DFT code, r²SCAN single point with Bader charges (36 atoms, 84 k-points): 16 s on 16 vCPUs (AMD EPYC)."]}}